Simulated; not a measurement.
{"material": "amorphous La₀.₈Hf₀.₂O₁.₆ on GaN", "family": "amorphous insulators on GaN and silicon carbide", "design": {"channel": "GaN", "host": "La", "guest": "Hf", "share": 0.2, "nitrogen": 0}, "what": "one periodic stack of amorphous La₀.₈Hf₀.₂O₁.₆ and GaN(0001), with two interfaces", "formula": "Ga120Hf7La28H18N120O65", "method": "Quenched from the melt with the learned potential PET-MAD, and partly relaxed in r²SCAN with the channel's inner planes held. The barriers use this stack's line-up, HSE06 edges for the channel, and dielectric-dependent PBE0 edges for the vibrating glass. The channel is two mirrored halves, whose backs are capped with hydrogen and face each other across a gap.", "check_against_measurements": {"summary": "Barriers for holes were compared with 18 photoemission values from three groups, mostly of simple oxides on GaN. A change of insulator within one group's values was 0.63 eV off, against 1.03 eV for predicting no change, but among the metal oxides alone it was hardly better than predicting no change. Barriers for electrons failed the same check (1.6 eV off, no better than no change), and oxynitrides, the interface's own dipole and the other properties are unchecked.", "properties": {"barrier for holes": {"bar": "missed, with an error in a change of 0.63 eV, where 0.5 was allowed and predicting no change gives 1.03", "least_change_taken_as_resolved": "0.65 eV"}}, "failed": {"barrier for electrons": "an error in a change of 1.63 eV, against a bar of 0.50 and 1.60 for predicting no change"}}, "known_limit": "Against 12 measured cases on GaN and SiC, ten of this method's conduction edges were within about 0.8 eV, as often high as low. MgO's was about 3 eV too low, and that of an oxide of Al and Ti 1.5 eV too high. So a change in the barrier for electrons between insulators was no better than predicting none.", "caveats": ["By our own rule, a cell is partly crystallised if its cations' strongest Bragg peak is over half a perfect crystal's. Glassy ones have 0.15 to 0.4 of it, and some lie between.", "The hybrid's gaps of these glasses can miss those of real films by about 2 eV either way. Silica's is 9.9 eV against a measured 8.9 (Afanas'ev and Stesmans, 2000), and MgO's barriers on GaN are 2.3 eV for holes and 0.1 for electrons, against a measured 1.2 and 2.8 (Supardan and colleagues, 2019)."], "against_photoemission": "This very pair wasn't compared. In the check's La₂O₃ on GaN, the barrier for holes is 0.97 eV below one group's measured value. This design may miss by another amount.", "quench_ps": 13.8, "partly_crystallised": false, "strongest_bragg_peak_of_the_cations": 0.464, "barriers_ev": {"electrons": 2.004, "holes": 0.208}, "r2scan_gap_at_one_k_point_ev": 2.074, "largest_force_left_ev_angstrom": 0.067, "structure_from_learned_potential": {"lattice_angstrom": [[9.567, 5.524, 0.0], [-9.567, 5.524, 0.0], [0.0, 0.0, 46.341]], "sites_fractional": [["Ga", 0.006, 0.5036, 0.6078], ["Ga", 0.1676, 0.8362, 0.6087], ["Ga", 0.9981, 0.0078, 0.6057], ["Ga", 0.1705, 0.3317, 0.5968], ["Ga", 0.3366, 0.6722, 0.6066], ["Ga", 0.3334, 0.164, 0.6078], ["Ga", 0.5046, 0.5004, 0.6066], ["Ga", 0.6637, 0.8326, 0.6045], ["Ga", 0.5065, 0.0054, 0.6066], ["Ga", 0.6698, 0.3393, 0.5975], ["Ga", 0.8352, 0.675, 0.6085], ["Ga", 0.8359, 0.1673, 0.5956], ["N", 0.1674, 0.6693, 0.5926], ["N", 0.3362, 0.0005, 0.5928], ["N", 0.1705, 0.1659, 0.5903], ["N", 0.3367, 0.5022, 0.5922], ["N", 0.5002, 0.8368, 0.5911], ["N", 0.4988, 0.3308, 0.5914], ["N", 0.6679, 0.6668, 0.5915], ["N", 0.8304, 0.9989, 0.5894], ["N", 0.6712, 0.1727, 0.59], ["N", 0.839, 0.5064, 0.5929], ["N", 0.0019, 0.84, 0.5932], ["N", 0.0036, 0.3361, 0.5908], ["Ga", 0.1677, 0.6686, 0.5503], ["Ga", 0.3328, 0.9991, 0.5505], ["Ga", 0.1672, 0.1639, 0.5483], ["Ga", 0.3366, 0.5035, 0.5489], ["Ga", 0.4999, 0.8338, 0.5495], ["Ga", 0.497, 0.3326, 0.5488], ["Ga", 0.6676, 0.6667, 0.5497], ["Ga", 0.833, 0.9969, 0.5476], ["Ga", 0.6642, 0.1653, 0.5472], ["Ga", 0.8365, 0.5039, 0.5493], ["Ga", 0.0009, 0.8338, 0.5506], ["Ga", 0.0011, 0.3362, 0.5474], ["N", 0.0, 0.5, 0.5356], ["N", 0.1667, 0.8333, 0.5356], ["N", 0.0, 0.0, 0.5356], ["N", 0.1667, 0.3333, 0.5356], ["N", 0.3333, 0.6667, 0.5356], ["N", 0.3333, 0.1667, 0.5356], ["N", 0.5, 0.5, 0.5356], ["N", 0.6667, 0.8333, 0.5356], ["N", 0.5, 0.0, 0.5356], ["N", 0.6667, 0.3333, 0.5356], ["N", 0.8333, 0.6667, 0.5356], ["N", 0.8333, 0.1667, 0.5356], ["Ga", 0.0, 0.5, 0.4934], ["Ga", 0.1667, 0.8333, 0.4934], ["Ga", 0.0, 0.0, 0.4934], ["Ga", 0.1667, 0.3333, 0.4934], ["Ga", 0.3333, 0.6667, 0.4934], ["Ga", 0.3333, 0.1667, 0.4934], ["Ga", 0.5, 0.5, 0.4934], ["Ga", 0.6667, 0.8333, 0.4934], ["Ga", 0.5, 0.0, 0.4934], ["Ga", 0.6667, 0.3333, 0.4934], ["Ga", 0.8333, 0.6667, 0.4934], ["Ga", 0.8333, 0.1667, 0.4934], ["N", 0.1667, 0.6667, 0.4796], ["N", 0.3333, 1.0, 0.4796], ["N", 0.1667, 0.1667, 0.4796], ["N", 0.3333, 0.5, 0.4796], ["N", 0.5, 0.8333, 0.4796], ["N", 0.5, 0.3333, 0.4796], ["N", 0.6667, 0.6667, 0.4796], ["N", 0.8333, 1.0, 0.4796], ["N", 0.6667, 0.1667, 0.4796], ["N", 0.8333, 0.5, 0.4796], ["N", 0.0, 0.8333, 0.4796], ["N", 1.0, 0.3333, 0.4796], ["Ga", 0.1667, 0.6667, 0.4373], ["Ga", 0.3333, 1.0, 0.4373], ["Ga", 0.1667, 0.1667, 0.4373], ["Ga", 0.3333, 0.5, 0.4373], ["Ga", 0.5, 0.8333, 0.4373], ["Ga", 0.5, 0.3333, 0.4373], ["Ga", 0.6667, 0.6667, 0.4373], ["Ga", 0.8333, 1.0, 0.4373], ["Ga", 0.6667, 0.1667, 0.4373], ["Ga", 0.8333, 0.5, 0.4373], ["Ga", 0.0, 0.8333, 0.4373], ["Ga", 1.0, 0.3333, 0.4373], ["N", 0.0, 0.5, 0.4235], ["N", 0.1667, 0.8333, 0.4235], ["N", 0.0, 0.0, 0.4235], ["N", 0.1667, 0.3333, 0.4235], ["N", 0.3333, 0.6667, 0.4235], ["N", 0.3333, 0.1667, 0.4235], ["N", 0.5, 0.5, 0.4235], ["N", 0.6667, 0.8333, 0.4235], ["N", 0.5, 0.0, 0.4235], ["N", 0.6667, 0.3333, 0.4235], ["N", 0.8333, 0.6667, 0.4235], ["N", 0.8333, 0.1667, 0.4235], ["Ga", 0.0, 0.5, 0.3813], ["Ga", 0.1667, 0.8333, 0.3813], ["Ga", 0.0, 0.0, 0.3813], ["Ga", 0.1667, 0.3333, 0.3813], ["Ga", 0.3333, 0.6667, 0.3813], ["Ga", 0.3333, 0.1667, 0.3813], ["Ga", 0.5, 0.5, 0.3813], ["Ga", 0.6667, 0.8333, 0.3813], ["Ga", 0.5, 0.0, 0.3813], ["Ga", 0.6667, 0.3333, 0.3813], ["Ga", 0.8333, 0.6667, 0.3813], ["Ga", 0.8333, 0.1667, 0.3813], ["N", 0.1667, 0.6667, 0.3675], ["N", 0.3333, 1.0, 0.3675], ["N", 0.1667, 0.1667, 0.3675], ["N", 0.3333, 0.5, 0.3675], ["N", 0.5, 0.8333, 0.3675], ["N", 0.5, 0.3333, 0.3675], ["N", 0.6667, 0.6667, 0.3675], ["N", 0.8333, 1.0, 0.3675], ["N", 0.6667, 0.1667, 0.3675], ["N", 0.8333, 0.5, 0.3675], ["N", 0.0, 0.8333, 0.3675], ["N", 1.0, 0.3333, 0.3675], ["H", 0.3333, 1.0, 0.3455], ["H", 0.1667, 0.1667, 0.3455], ["H", 0.3333, 0.5, 0.3455], ["H", 0.5, 0.8333, 0.3455], ["H", 0.6667, 0.6667, 0.3455], ["H", 0.6667, 0.1667, 0.3455], ["H", 0.8333, 0.5, 0.3455], ["H", 0.0, 0.8333, 0.3455], ["H", 1.0, 0.3333, 0.3455], ["Ga", 0.0048, 0.4991, 0.0004], ["Ga", 0.1653, 0.8283, 0.0011], ["Ga", 0.0056, 0.9912, 0.0005], ["Ga", 0.1575, 0.3171, 0.0001], ["Ga", 0.3372, 0.6699, 0.0008], ["Ga", 0.3371, 0.1644, 0.9999], ["Ga", 0.4906, 0.4951, 0.9981], ["Ga", 0.6696, 0.8331, 0.9991], ["Ga", 0.5001, 0.9941, 0.9998], ["Ga", 0.6696, 0.3322, 0.9988], ["Ga", 0.8316, 0.6566, 0.9982], ["Ga", 0.8337, 0.1646, 0.0093], ["N", 0.1687, 0.6646, 0.0143], ["N", 0.3347, 0.9962, 0.014], ["N", 0.1689, 0.1589, 0.0143], ["N", 0.3241, 0.4934, 0.0132], ["N", 0.5052, 0.8329, 0.0147], ["N", 0.5035, 0.3338, 0.0129], ["N", 0.6647, 0.662, 0.0114], ["N", 0.8391, 0.9986, 0.0139], ["N", 0.6648, 0.1635, 0.0136], ["N", 0.8351, 0.4945, 0.0138], ["N", 0.9957, 0.8224, 0.0146], ["N", 1.0, 0.3315, 0.0154], ["Ga", 0.1673, 0.6668, 0.0563], ["Ga", 0.3333, 0.9997, 0.056], ["Ga", 0.1674, 0.1657, 0.0562], ["Ga", 0.3325, 0.4993, 0.0556], ["Ga", 0.5007, 0.8334, 0.0563], ["Ga", 0.5005, 0.3339, 0.0554], ["Ga", 0.6665, 0.6655, 0.0549], ["Ga", 0.834, 0.9973, 0.057], ["Ga", 0.6639, 0.1666, 0.0569], ["Ga", 0.8336, 0.4998, 0.0558], ["Ga", 0.9992, 0.8312, 0.0562], ["Ga", 0.0025, 0.3357, 0.0575], ["N", 0.0, 0.5, 0.0699], ["N", 0.1667, 0.8333, 0.0699], ["N", 0.0, 0.0, 0.0699], ["N", 0.1667, 0.3333, 0.0699], ["N", 0.3333, 0.6667, 0.0699], ["N", 0.3333, 0.1667, 0.0699], ["N", 0.5, 0.5, 0.0699], ["N", 0.6667, 0.8333, 0.0699], ["N", 0.5, 0.0, 0.0699], ["N", 0.6667, 0.3333, 0.0699], ["N", 0.8333, 0.6667, 0.0699], ["N", 0.8333, 0.1667, 0.0699], ["Ga", 0.0, 0.5, 0.1121], ["Ga", 0.1667, 0.8333, 0.1121], ["Ga", 0.0, 0.0, 0.1121], ["Ga", 0.1667, 0.3333, 0.1121], ["Ga", 0.3333, 0.6667, 0.1121], ["Ga", 0.3333, 0.1667, 0.1121], ["Ga", 0.5, 0.5, 0.1121], ["Ga", 0.6667, 0.8333, 0.1121], ["Ga", 0.5, 0.0, 0.1121], ["Ga", 0.6667, 0.3333, 0.1121], ["Ga", 0.8333, 0.6667, 0.1121], ["Ga", 0.8333, 0.1667, 0.1121], ["N", 0.1667, 0.6667, 0.1259], ["N", 0.3333, 1.0, 0.1259], ["N", 0.1667, 0.1667, 0.1259], ["N", 0.3333, 0.5, 0.1259], ["N", 0.5, 0.8333, 0.1259], ["N", 0.5, 0.3333, 0.1259], ["N", 0.6667, 0.6667, 0.1259], ["N", 0.8333, 1.0, 0.1259], ["N", 0.6667, 0.1667, 0.1259], ["N", 0.8333, 0.5, 0.1259], ["N", 0.0, 0.8333, 0.1259], ["N", 1.0, 0.3333, 0.1259], ["Ga", 0.1667, 0.6667, 0.1681], ["Ga", 0.3333, 1.0, 0.1681], ["Ga", 0.1667, 0.1667, 0.1681], ["Ga", 0.3333, 0.5, 0.1681], ["Ga", 0.5, 0.8333, 0.1681], ["Ga", 0.5, 0.3333, 0.1681], ["Ga", 0.6667, 0.6667, 0.1681], ["Ga", 0.8333, 1.0, 0.1681], ["Ga", 0.6667, 0.1667, 0.1681], ["Ga", 0.8333, 0.5, 0.1681], ["Ga", 0.0, 0.8333, 0.1681], ["Ga", 1.0, 0.3333, 0.1681], ["N", 0.0, 0.5, 0.1819], ["N", 0.1667, 0.8333, 0.1819], ["N", 0.0, 0.0, 0.1819], ["N", 0.1667, 0.3333, 0.1819], ["N", 0.3333, 0.6667, 0.1819], ["N", 0.3333, 0.1667, 0.1819], ["N", 0.5, 0.5, 0.1819], ["N", 0.6667, 0.8333, 0.1819], ["N", 0.5, 0.0, 0.1819], ["N", 0.6667, 0.3333, 0.1819], ["N", 0.8333, 0.6667, 0.1819], ["N", 0.8333, 0.1667, 0.1819], ["Ga", 0.0, 0.5, 0.2242], ["Ga", 0.1667, 0.8333, 0.2242], ["Ga", 0.0, 0.0, 0.2242], ["Ga", 0.1667, 0.3333, 0.2242], ["Ga", 0.3333, 0.6667, 0.2242], ["Ga", 0.3333, 0.1667, 0.2242], ["Ga", 0.5, 0.5, 0.2242], ["Ga", 0.6667, 0.8333, 0.2242], ["Ga", 0.5, 0.0, 0.2242], ["Ga", 0.6667, 0.3333, 0.2242], ["Ga", 0.8333, 0.6667, 0.2242], ["Ga", 0.8333, 0.1667, 0.2242], ["N", 0.1667, 0.6667, 0.238], ["N", 0.3333, 1.0, 0.238], ["N", 0.1667, 0.1667, 0.238], ["N", 0.3333, 0.5, 0.238], ["N", 0.5, 0.8333, 0.238], ["N", 0.5, 0.3333, 0.238], ["N", 0.6667, 0.6667, 0.238], ["N", 0.8333, 1.0, 0.238], ["N", 0.6667, 0.1667, 0.238], ["N", 0.8333, 0.5, 0.238], ["N", 0.0, 0.8333, 0.238], ["N", 1.0, 0.3333, 0.238], ["H", 0.3333, 1.0, 0.26], ["H", 0.1667, 0.1667, 0.26], ["H", 0.3333, 0.5, 0.26], ["H", 0.5, 0.8333, 0.26], ["H", 0.6667, 0.6667, 0.26], ["H", 0.6667, 0.1667, 0.26], ["H", 0.8333, 0.5, 0.26], ["H", 0.0, 0.8333, 0.26], ["H", 1.0, 0.3333, 0.26], ["La", 0.203, 0.7372, 0.8808], ["O", 0.4104, 0.3479, 0.8694], ["La", 0.9015, 0.0769, 0.9362], ["O", 0.6003, 0.9929, 0.7985], ["O", 0.5554, 0.0404, 0.6442], ["O", 0.7148, 0.4975, 0.7006], ["Hf", 0.8463, 0.5095, 0.8673], ["O", 0.5746, 0.1926, 0.8361], ["O", 0.0159, 0.6802, 0.8506], ["O", 0.3708, 0.7625, 0.7738], ["O", 0.5098, 0.3429, 0.7425], ["O", 0.9028, 0.2999, 0.9122], ["O", 0.3585, 0.6934, 0.9613], ["O", 0.8449, 0.63, 0.9586], ["O", 0.8662, 0.1282, 0.8454], ["La", 0.5573, 0.9526, 0.7457], ["La", 0.961, 0.6094, 0.6805], ["O", 0.3195, 0.7018, 0.8373], ["O", 0.1593, 0.9094, 0.9093], ["O", 0.2014, 0.6512, 0.6961], ["La", 0.1703, 0.7104, 0.7435], ["O", 0.4418, 0.4693, 0.9597], ["O", 0.9934, 0.2654, 0.6921], ["O", 0.9918, 0.9544, 0.9615], ["O", 0.7374, 0.522, 0.8351], ["La", 0.0486, 0.1163, 0.8064], ["O", 0.5182, 0.4876, 0.6449], ["Hf", 0.5239, 0.8314, 0.9335], ["O", 0.1395, 0.8344, 0.7834], ["O", 0.8545, 0.9098, 0.6958], ["Hf", 0.0163, 0.301, 0.8722], ["O", 0.201, 0.4823, 0.7512], ["La", 0.5911, 0.7748, 0.8017], ["O", 0.7268, 0.2506, 0.7552], ["O", 0.6885, 0.3346, 0.9586], ["O", 0.3042, 0.1536, 0.8017], ["La", 0.279, 0.0972, 0.7504], ["La", 0.5171, 0.3591, 0.9299], ["La", 0.8765, 0.8433, 0.7428], ["O", 0.6807, 0.9768, 0.905], ["O", 0.8388, 0.8814, 0.7944], ["La", 0.4004, 0.5584, 0.8657], ["O", 0.0124, 0.4781, 0.6461], ["O", 0.317, 0.1641, 0.6465], ["O", 0.1662, 0.8378, 0.6485], ["O", 0.5979, 0.9361, 0.6987], ["O", 0.7935, 0.5966, 0.7667], ["O", 0.9906, 0.2898, 0.7902], ["La", 0.2028, 0.4701, 0.6747], ["O", 0.8393, 0.6801, 0.6477], ["O", 0.3229, 0.9609, 0.8578], ["La", 0.9296, 0.7377, 0.8112], ["O", 0.4193, 0.516, 0.8007], ["O", 0.3487, 0.671, 0.6455], ["La", 0.7974, 0.0605, 0.6703], ["O", 0.8762, 0.8576, 0.9102], ["La", 0.575, 0.1066, 0.8828], ["La", 0.8104, 0.9142, 0.8687], ["O", 0.1018, 0.2685, 0.9622], ["Hf", 0.7316, 0.4337, 0.7412], ["La", 0.7694, 0.2206, 0.8107], ["Hf", 0.9815, 0.7992, 0.9352], ["La", 0.098, 0.9918, 0.6752], ["Hf", 0.8648, 0.4365, 0.9336], ["O", 0.0242, 0.9579, 0.8431], ["La", 0.3562, 0.9284, 0.8121], ["O", 0.0598, 0.0754, 0.7562], ["O", 0.4012, 0.8891, 0.9099], ["La", 0.6539, 0.6855, 0.6755], ["O", 0.9376, 0.4938, 0.729], ["O", 0.9911, 0.07, 0.6416], ["O", 0.261, 0.1611, 0.7048], ["O", 0.1622, 0.3407, 0.8406], ["O", 0.6208, 0.727, 0.8478], ["O", 0.4182, 0.1427, 0.9074], ["La", 0.2339, 0.4807, 0.9391], ["O", 0.0428, 0.8079, 0.7135], ["La", 0.4638, 0.3187, 0.6829], ["La", 0.4939, 0.3484, 0.824], ["O", 0.0403, 0.1529, 0.8934], ["La", 0.2148, 0.0911, 0.8751], ["La", 0.4349, 0.5202, 0.747], ["La", 0.3832, 0.8687, 0.6743], ["O", 0.6806, 0.8474, 0.6431], ["O", 0.4937, 0.9856, 0.9599], ["O", 0.0232, 0.488, 0.9609], ["O", 0.7073, 0.3829, 0.8988], ["O", 0.4158, 0.4991, 0.6977], ["O", 0.3552, 0.1592, 0.9604], ["Hf", 0.3298, 0.9873, 0.9391], ["O", 0.3603, 0.9437, 0.7278], ["O", 0.1622, 0.8352, 0.9612], ["O", 0.6853, 0.8769, 0.9605], ["O", 0.9581, 0.612, 0.9075], ["La", 0.2025, 0.5096, 0.8037], ["O", 0.4586, 0.6549, 0.9104], ["La", 0.9745, 0.3038, 0.7397], ["O", 0.6189, 0.7517, 0.7481], ["O", 0.1735, 0.4904, 0.8895], ["O", 0.9077, 0.3869, 0.851]]}, "structure_after_r2scan": {"lattice_angstrom": [[9.567, 5.524, 0.0], [-9.567, 5.524, 0.0], [0.0, 0.0, 46.341]], "sites_fractional": [["Ga", 0.0042, 0.5055, 0.608], ["Ga", 0.1654, 0.8376, 0.6089], ["Ga", 0.9962, 0.0093, 0.6057], ["Ga", 0.1689, 0.3306, 0.5985], ["Ga", 0.3354, 0.6727, 0.6074], ["Ga", 0.3327, 0.1644, 0.6082], ["Ga", 0.5042, 0.501, 0.6069], ["Ga", 0.6626, 0.8337, 0.6044], ["Ga", 0.5063, 0.0065, 0.607], ["Ga", 0.669, 0.339, 0.5988], ["Ga", 0.833, 0.6768, 0.6088], ["Ga", 0.8379, 0.1678, 0.5973], ["N", 0.1666, 0.6706, 0.5927], ["N", 0.3358, 0.0012, 0.5928], ["N", 0.1701, 0.1665, 0.5902], ["N", 0.3354, 0.502, 0.5925], ["N", 0.4985, 0.8374, 0.5912], ["N", 0.4985, 0.3313, 0.5915], ["N", 0.6664, 0.6678, 0.5914], ["N", 0.8292, 0.9991, 0.589], ["N", 0.6726, 0.1735, 0.5902], ["N", 0.8372, 0.5077, 0.593], ["N", 0.0004, 0.8415, 0.5931], ["N", 0.0039, 0.3379, 0.591], ["Ga", 0.1676, 0.6688, 0.5508], ["Ga", 0.3328, 0.9993, 0.5509], ["Ga", 0.1674, 0.1647, 0.5487], ["Ga", 0.3359, 0.5029, 0.5495], ["Ga", 0.4994, 0.8338, 0.5498], ["Ga", 0.4973, 0.3326, 0.5493], ["Ga", 0.6674, 0.6668, 0.55], ["Ga", 0.8327, 0.9974, 0.5478], ["Ga", 0.6649, 0.1656, 0.5479], ["Ga", 0.836, 0.5038, 0.5498], ["Ga", 0.0005, 0.8341, 0.5508], ["Ga", 0.0012, 0.3361, 0.548], ["N", 0.0, 0.5, 0.5356], ["N", 0.1667, 0.8333, 0.5356], ["N", 0.0, 0.0, 0.5356], ["N", 0.1667, 0.3333, 0.5356], ["N", 0.3333, 0.6667, 0.5356], ["N", 0.3333, 0.1667, 0.5356], ["N", 0.5, 0.5, 0.5356], ["N", 0.6667, 0.8333, 0.5356], ["N", 0.5, 0.0, 0.5356], ["N", 0.6667, 0.3333, 0.5356], ["N", 0.8333, 0.6667, 0.5356], ["N", 0.8333, 0.1667, 0.5356], ["Ga", 0.0, 0.5, 0.4934], ["Ga", 0.1667, 0.8333, 0.4934], ["Ga", 0.0, 0.0, 0.4934], ["Ga", 0.1667, 0.3333, 0.4934], ["Ga", 0.3333, 0.6667, 0.4934], ["Ga", 0.3333, 0.1667, 0.4934], ["Ga", 0.5, 0.5, 0.4934], ["Ga", 0.6667, 0.8333, 0.4934], ["Ga", 0.5, 0.0, 0.4934], ["Ga", 0.6667, 0.3333, 0.4934], ["Ga", 0.8333, 0.6667, 0.4934], ["Ga", 0.8333, 0.1667, 0.4934], ["N", 0.1667, 0.6667, 0.4796], ["N", 0.3333, 1.0, 0.4796], ["N", 0.1667, 0.1667, 0.4796], ["N", 0.3333, 0.5, 0.4796], ["N", 0.5, 0.8333, 0.4796], ["N", 0.5, 0.3333, 0.4796], ["N", 0.6667, 0.6667, 0.4796], ["N", 0.8333, 1.0, 0.4796], ["N", 0.6667, 0.1667, 0.4796], ["N", 0.8333, 0.5, 0.4796], ["N", 0.0, 0.8333, 0.4796], ["N", 1.0, 0.3333, 0.4796], ["Ga", 0.1667, 0.6667, 0.4373], ["Ga", 0.3333, 1.0, 0.4373], ["Ga", 0.1667, 0.1667, 0.4373], ["Ga", 0.3333, 0.5, 0.4373], ["Ga", 0.5, 0.8333, 0.4373], ["Ga", 0.5, 0.3333, 0.4373], ["Ga", 0.6667, 0.6667, 0.4373], ["Ga", 0.8333, 1.0, 0.4373], ["Ga", 0.6667, 0.1667, 0.4373], ["Ga", 0.8333, 0.5, 0.4373], ["Ga", 0.0, 0.8333, 0.4373], ["Ga", 1.0, 0.3333, 0.4373], ["N", 0.0, 0.5, 0.4235], ["N", 0.1667, 0.8333, 0.4235], ["N", 0.0, 0.0, 0.4235], ["N", 0.1667, 0.3333, 0.4235], ["N", 0.3333, 0.6667, 0.4235], ["N", 0.3333, 0.1667, 0.4235], ["N", 0.5, 0.5, 0.4235], ["N", 0.6667, 0.8333, 0.4235], ["N", 0.5, 0.0, 0.4235], ["N", 0.6667, 0.3333, 0.4235], ["N", 0.8333, 0.6667, 0.4235], ["N", 0.8333, 0.1667, 0.4235], ["Ga", 0.0, 0.5, 0.3813], ["Ga", 0.1667, 0.8333, 0.3813], ["Ga", 0.0, 0.0, 0.3813], ["Ga", 0.1667, 0.3333, 0.3813], ["Ga", 0.3333, 0.6667, 0.3813], ["Ga", 0.3333, 0.1667, 0.3813], ["Ga", 0.5, 0.5, 0.3813], ["Ga", 0.6667, 0.8333, 0.3813], ["Ga", 0.5, 0.0, 0.3813], ["Ga", 0.6667, 0.3333, 0.3813], ["Ga", 0.8333, 0.6667, 0.3813], ["Ga", 0.8333, 0.1667, 0.3813], ["N", 0.1667, 0.6667, 0.3675], ["N", 0.3333, 1.0, 0.3675], ["N", 0.1667, 0.1667, 0.3675], ["N", 0.3333, 0.5, 0.3675], ["N", 0.5, 0.8333, 0.3675], ["N", 0.5, 0.3333, 0.3675], ["N", 0.6667, 0.6667, 0.3675], ["N", 0.8333, 1.0, 0.3675], ["N", 0.6667, 0.1667, 0.3675], ["N", 0.8333, 0.5, 0.3675], ["N", 0.0, 0.8333, 0.3675], ["N", 1.0, 0.3333, 0.3675], ["H", 0.3333, 1.0, 0.3455], ["H", 0.1667, 0.1667, 0.3455], ["H", 0.3333, 0.5, 0.3455], ["H", 0.5, 0.8333, 0.3455], ["H", 0.6667, 0.6667, 0.3455], ["H", 0.6667, 0.1667, 0.3455], ["H", 0.8333, 0.5, 0.3455], ["H", 0.0, 0.8333, 0.3455], ["H", 1.0, 0.3333, 0.3455], ["Ga", 0.0031, 0.5006, 0.0005], ["Ga", 0.1641, 0.8295, 0.0009], ["Ga", 0.0042, 0.9924, 0.0002], ["Ga", 0.1569, 0.3184, 0.0001], ["Ga", 0.3361, 0.6701, 0.0008], ["Ga", 0.3363, 0.1654, 0.9997], ["Ga", 0.4888, 0.495, 0.9978], ["Ga", 0.6681, 0.8346, 0.9989], ["Ga", 0.498, 0.9941, 0.9997], ["Ga", 0.6682, 0.3335, 0.9986], ["Ga", 0.8309, 0.6581, 0.9982], ["Ga", 0.8339, 0.166, 0.0087], ["N", 0.1679, 0.6661, 0.0144], ["N", 0.3335, 0.9972, 0.0142], ["N", 0.168, 0.1599, 0.0142], ["N", 0.3234, 0.494, 0.0135], ["N", 0.5038, 0.8334, 0.0149], ["N", 0.5026, 0.3345, 0.0131], ["N", 0.6635, 0.6631, 0.0114], ["N", 0.838, 0.9993, 0.0141], ["N", 0.6641, 0.1642, 0.0134], ["N", 0.8339, 0.4957, 0.0139], ["N", 0.995, 0.8239, 0.0146], ["N", 0.9994, 0.3333, 0.0157], ["Ga", 0.1672, 0.6671, 0.0561], ["Ga", 0.3329, 0.9997, 0.0558], ["Ga", 0.1673, 0.1658, 0.0559], ["Ga", 0.3323, 0.4994, 0.0554], ["Ga", 0.5004, 0.8334, 0.0561], ["Ga", 0.5003, 0.334, 0.0552], ["Ga", 0.6661, 0.6655, 0.0545], ["Ga", 0.8339, 0.9976, 0.0567], ["Ga", 0.6637, 0.1667, 0.0565], ["Ga", 0.8334, 0.4999, 0.0556], ["Ga", 0.999, 0.8313, 0.056], ["Ga", 0.0022, 0.3359, 0.0573], ["N", 0.0, 0.5, 0.0699], ["N", 0.1667, 0.8333, 0.0699], ["N", 0.0, 0.0, 0.0699], ["N", 0.1667, 0.3333, 0.0699], ["N", 0.3333, 0.6667, 0.0699], ["N", 0.3333, 0.1667, 0.0699], ["N", 0.5, 0.5, 0.0699], ["N", 0.6667, 0.8333, 0.0699], ["N", 0.5, 0.0, 0.0699], ["N", 0.6667, 0.3333, 0.0699], ["N", 0.8333, 0.6667, 0.0699], ["N", 0.8333, 0.1667, 0.0699], ["Ga", 0.0, 0.5, 0.1121], ["Ga", 0.1667, 0.8333, 0.1121], ["Ga", 0.0, 0.0, 0.1121], ["Ga", 0.1667, 0.3333, 0.1121], ["Ga", 0.3333, 0.6667, 0.1121], ["Ga", 0.3333, 0.1667, 0.1121], ["Ga", 0.5, 0.5, 0.1121], ["Ga", 0.6667, 0.8333, 0.1121], ["Ga", 0.5, 0.0, 0.1121], ["Ga", 0.6667, 0.3333, 0.1121], ["Ga", 0.8333, 0.6667, 0.1121], ["Ga", 0.8333, 0.1667, 0.1121], ["N", 0.1667, 0.6667, 0.1259], ["N", 0.3333, 1.0, 0.1259], ["N", 0.1667, 0.1667, 0.1259], ["N", 0.3333, 0.5, 0.1259], ["N", 0.5, 0.8333, 0.1259], ["N", 0.5, 0.3333, 0.1259], ["N", 0.6667, 0.6667, 0.1259], ["N", 0.8333, 1.0, 0.1259], ["N", 0.6667, 0.1667, 0.1259], ["N", 0.8333, 0.5, 0.1259], ["N", 0.0, 0.8333, 0.1259], ["N", 1.0, 0.3333, 0.1259], ["Ga", 0.1667, 0.6667, 0.1681], ["Ga", 0.3333, 1.0, 0.1681], ["Ga", 0.1667, 0.1667, 0.1681], ["Ga", 0.3333, 0.5, 0.1681], ["Ga", 0.5, 0.8333, 0.1681], ["Ga", 0.5, 0.3333, 0.1681], ["Ga", 0.6667, 0.6667, 0.1681], ["Ga", 0.8333, 1.0, 0.1681], ["Ga", 0.6667, 0.1667, 0.1681], ["Ga", 0.8333, 0.5, 0.1681], ["Ga", 0.0, 0.8333, 0.1681], ["Ga", 1.0, 0.3333, 0.1681], ["N", 0.0, 0.5, 0.1819], ["N", 0.1667, 0.8333, 0.1819], ["N", 0.0, 0.0, 0.1819], ["N", 0.1667, 0.3333, 0.1819], ["N", 0.3333, 0.6667, 0.1819], ["N", 0.3333, 0.1667, 0.1819], ["N", 0.5, 0.5, 0.1819], ["N", 0.6667, 0.8333, 0.1819], ["N", 0.5, 0.0, 0.1819], ["N", 0.6667, 0.3333, 0.1819], ["N", 0.8333, 0.6667, 0.1819], ["N", 0.8333, 0.1667, 0.1819], ["Ga", 0.0, 0.5, 0.2242], ["Ga", 0.1667, 0.8333, 0.2242], ["Ga", 0.0, 0.0, 0.2242], ["Ga", 0.1667, 0.3333, 0.2242], ["Ga", 0.3333, 0.6667, 0.2242], ["Ga", 0.3333, 0.1667, 0.2242], ["Ga", 0.5, 0.5, 0.2242], ["Ga", 0.6667, 0.8333, 0.2242], ["Ga", 0.5, 0.0, 0.2242], ["Ga", 0.6667, 0.3333, 0.2242], ["Ga", 0.8333, 0.6667, 0.2242], ["Ga", 0.8333, 0.1667, 0.2242], ["N", 0.1667, 0.6667, 0.238], ["N", 0.3333, 1.0, 0.238], ["N", 0.1667, 0.1667, 0.238], ["N", 0.3333, 0.5, 0.238], ["N", 0.5, 0.8333, 0.238], ["N", 0.5, 0.3333, 0.238], ["N", 0.6667, 0.6667, 0.238], ["N", 0.8333, 1.0, 0.238], ["N", 0.6667, 0.1667, 0.238], ["N", 0.8333, 0.5, 0.238], ["N", 0.0, 0.8333, 0.238], ["N", 1.0, 0.3333, 0.238], ["H", 0.3333, 1.0, 0.26], ["H", 0.1667, 0.1667, 0.26], ["H", 0.3333, 0.5, 0.26], ["H", 0.5, 0.8333, 0.26], ["H", 0.6667, 0.6667, 0.26], ["H", 0.6667, 0.1667, 0.26], ["H", 0.8333, 0.5, 0.26], ["H", 0.0, 0.8333, 0.26], ["H", 1.0, 0.3333, 0.26], ["La", 0.1965, 0.7388, 0.8801], ["O", 0.404, 0.3485, 0.8703], ["La", 0.8964, 0.0785, 0.9356], ["O", 0.5891, 0.9936, 0.7981], ["O", 0.5534, 0.0478, 0.6445], ["O", 0.7041, 0.503, 0.701], ["Hf", 0.8398, 0.5119, 0.8669], ["O", 0.5588, 0.1901, 0.835], ["O", 0.0118, 0.6712, 0.8482], ["O", 0.3566, 0.7604, 0.7733], ["O", 0.5009, 0.3459, 0.7433], ["O", 0.9028, 0.303, 0.9137], ["O", 0.355, 0.6913, 0.9617], ["O", 0.8431, 0.6325, 0.9589], ["O", 0.8599, 0.1282, 0.8454], ["La", 0.545, 0.9507, 0.7455], ["La", 0.9488, 0.6122, 0.6808], ["O", 0.3182, 0.7064, 0.8369], ["O", 0.1546, 0.9134, 0.9094], ["O", 0.1905, 0.658, 0.6958], ["La", 0.1571, 0.7143, 0.7433], ["O", 0.4363, 0.4655, 0.96], ["O", 0.9818, 0.2655, 0.692], ["O", 0.9869, 0.9557, 0.9616], ["O", 0.7297, 0.523, 0.8351], ["La", 0.0389, 0.1193, 0.807], ["O", 0.523, 0.4899, 0.645], ["Hf", 0.5188, 0.8307, 0.933], ["O", 0.1293, 0.8433, 0.7823], ["O", 0.845, 0.9149, 0.6954], ["Hf", 0.0088, 0.3023, 0.8721], ["O", 0.1916, 0.4802, 0.7498], ["La", 0.5805, 0.7767, 0.8025], ["O", 0.7216, 0.2575, 0.7565], ["O", 0.6862, 0.338, 0.9587], ["O", 0.2913, 0.1568, 0.802], ["La", 0.2661, 0.0992, 0.7505], ["La", 0.5109, 0.3621, 0.9282], ["La", 0.8666, 0.8478, 0.7434], ["O", 0.6737, 0.9777, 0.9048], ["O", 0.8289, 0.885, 0.7952], ["La", 0.392, 0.5586, 0.8658], ["O", 0.0011, 0.4787, 0.6462], ["O", 0.3135, 0.1664, 0.6465], ["O", 0.1594, 0.8425, 0.6483], ["O", 0.5845, 0.9306, 0.6981], ["O", 0.7893, 0.6016, 0.7665], ["O", 0.9834, 0.2985, 0.7908], ["La", 0.1897, 0.4724, 0.6765], ["O", 0.8363, 0.6896, 0.6477], ["O", 0.3185, 0.9625, 0.858], ["La", 0.9201, 0.7409, 0.8112], ["O", 0.4107, 0.5189, 0.8003], ["O", 0.3441, 0.6722, 0.6462], ["La", 0.7865, 0.0636, 0.6706], ["O", 0.8694, 0.8598, 0.9107], ["La", 0.5671, 0.1053, 0.8819], ["La", 0.804, 0.915, 0.8685], ["O", 0.0949, 0.2704, 0.9629], ["Hf", 0.7242, 0.4375, 0.7414], ["La", 0.7588, 0.2218, 0.8104], ["Hf", 0.9768, 0.8014, 0.9347], ["La", 0.0869, 0.9957, 0.6754], ["Hf", 0.86, 0.4403, 0.9334], ["O", 0.017, 0.9569, 0.8435], ["La", 0.3482, 0.9344, 0.8119], ["O", 0.0463, 0.0821, 0.7562], ["O", 0.3941, 0.8868, 0.9102], ["La", 0.6427, 0.6916, 0.6761], ["O", 0.9273, 0.4953, 0.7283], ["O", 0.9872, 0.0832, 0.6403], ["O", 0.2495, 0.1649, 0.7047], ["O", 0.1556, 0.3461, 0.8409], ["O", 0.6136, 0.7268, 0.8481], ["O", 0.4149, 0.1433, 0.9074], ["La", 0.2232, 0.4814, 0.9385], ["O", 0.0327, 0.8142, 0.7129], ["La", 0.4553, 0.3233, 0.6836], ["La", 0.4847, 0.3515, 0.8235], ["O", 0.0377, 0.1582, 0.8934], ["La", 0.2093, 0.0942, 0.8747], ["La", 0.4273, 0.5247, 0.7468], ["La", 0.3718, 0.8724, 0.6746], ["O", 0.6766, 0.8526, 0.6427], ["O", 0.4861, 0.9831, 0.9603], ["O", 0.0191, 0.4927, 0.9612], ["O", 0.7047, 0.387, 0.8993], ["O", 0.4079, 0.5035, 0.697], ["O", 0.3523, 0.1596, 0.9606], ["Hf", 0.3252, 0.9886, 0.9388], ["O", 0.3508, 0.9464, 0.7272], ["O", 0.1583, 0.837, 0.9614], ["O", 0.6803, 0.882, 0.9609], ["O", 0.9533, 0.6178, 0.9072], ["La", 0.196, 0.5155, 0.8033], ["O", 0.4511, 0.6518, 0.911], ["La", 0.9658, 0.3021, 0.7405], ["O", 0.6121, 0.7566, 0.7478], ["O", 0.1649, 0.4957, 0.8893], ["O", 0.8867, 0.376, 0.8527]]}, "definitions": "The barrier for holes is the channel's valence edge less the insulator's, and that for electrons is the insulator's conduction edge less the channel's. By our own rule, the glass's valence edge passes over one filled level for every 20 anions, which in oxides usually puts it 0.2 to 0.7 eV under the highest, and with nitrogen can put it further. Its conduction edge passes over up to as many empty levels that are spread over fewer than ten atoms.", "run_times": ["r²SCAN and HSE06 on the channel's crystal (4 atoms): 11 s on 16 vCPUs (Intel Xeon).", "melt, quench and vibrations of the glass with PET-MAD, 6 runs (91 atoms): 1,328 to 1,493 s each on 4 vCPUs (AMD EPYC).", "r²SCAN relaxation of the glass in the DFT code, 6 runs (91 atoms): 168 to 348 s each on 16 vCPUs (AMD EPYC, Intel Xeon).", "levels of the glass in the DFT code, once with HSE06 and twice with dielectric-dependent PBE0, 6 runs (91 atoms): 283 to 843 s each on 16 vCPUs (AMD EPYC, Intel Xeon).", "melt and quench of the insulator on the channel with PET-MAD, 10 runs (268 atoms): 1,113 to 5,757 s each on 16 vCPUs (AMD EPYC).", "r²SCAN relaxation of the stack in the DFT code, 10 runs (358 atoms): 402 to 1,560 s each on 16 vCPUs (Intel Xeon)."]}